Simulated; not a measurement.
{"formula": "Li2VF5", "space_group": "C2/c", "property": "effective masses", "method": {"name": "r²SCAN+U without spin–orbit coupling or phonons, as the bare bands' conductivity masses, averaged over each edge's carriers at 300 K", "program": "The DFT code and BoltzTraP2 26.3.1"}, "notes": ["A carrier's mass is the harmonic mean over directions.", "The distance to the next band is the least at one k-point, among the states within 0.1 eV of the edge.", "The moments are held in their order, which a real crystal may have lost at 300 K. Another order, even of nearly the same energy, can halve or double a heavy mass.", "Values are capped at 50 mₑ. A heavier mass is only rough, and the interpolation's noise can make it far too light.", "These masses can depend strongly on the U, and with the same U two codes differed by a quarter in one of our tests. Real carriers in such a crystal may hop as small polarons, which are left out.", "Coordinates of k are in the reciprocal axes of the conventional cell.", "The remaining notes are on the crystal's structure and ground state.", "In our tests on five chlorides and bromides, the gap in r²SCAN with a U was up to 1.5 eV too narrow. We have tested no fluoride, whose gap may be several eV too narrow.", "r²SCAN+U can choose the wrong magnetic order, or give one to a crystal that really has none."], "caution": "Some of these results are doubtful; see the notes after them.", "values": {"electron_mass_mₑ": "over 50", "electron_masses_by_direction_mₑ": {"along a": "over 50", "along b": "over 50", "normal to the ab plane": "over 50"}, "electron_density_of_states_mass_mₑ": 36, "effective_density_of_conduction_states_at_300_K_per_cm3": 5.4e+21, "conduction_bottom_at": "zone-boundary point k = (0.5, 0.5, 0)", "distance_to_the_next_conduction_band_of_its_spin_eV": 1.21, "hole_mass_mₑ": "over 50", "hole_masses_by_direction_mₑ": {"at 3° from a": 26, "along b": "over 50", "at 3° from the normal to the ab plane": "over 50"}, "hole_density_of_states_mass_mₑ": 28, "effective_density_of_valence_states_at_300_K_per_cm3": 3.7e+21, "valence_top_at": "zone-boundary point k = (0.5, 0.5, −0.5)", "distance_to_the_next_valence_band_of_its_spin_eV": 0.07}, "structure": {"cell": {"a": 9.97, "b": 5.023, "c": 7.136, "beta": 111.03}, "sites": [["Li", "8f", 0.1367, 0.4895, 0.2325], ["V", "4a", 0, 0, 0], ["F", "4e", 0, 0.8113, 0.25], ["F", "8f", 0.0842, 0.3233, 0.4521], ["F", "8f", 0.1834, 0.1498, 0.1473]], "relaxed_in": "r²SCAN+U (U = 1 eV on V)", "starting_structure": "a calculated one from the Materials Project"}, "ground_state": {"method": "r²SCAN+U", "program": "dft", "energy_above_hull_meV_per_atom": 2, "magnetic_order": "antiferromagnetic"}, "notes_on_the_results": {"notes": ["The conduction band comes within 0.02 eV of its bottom at the zone-boundary point k = (0.5, 0.5, −0.5) too.", "Electrons, whose edge lies at the zone-boundary point k = (0.5, 0.5, 0): 67 mₑ along a, 150 along b and 11000 normal to the ab plane, with a harmonic mean of 140. Their band comes within 0.02 eV of that edge at the zone-boundary point k = (0.5, 0.5, −0.5), where the gap counts as direct. Their density-of-states mass, with all bands and valleys, is 35.8 mₑ. At the edge's own wavevector, the next band of its spin lies 1.26 eV higher. Among the states within 0.1 eV of the edge, that vertical distance falls to about 1.21 eV.", "The valence band comes within 0.02 eV of its top at the zone-boundary point k = (0.5, 0.5, −0.5) too.", "Holes, whose edge lies at the zone-boundary point k = (0.5, 0.5, −0.5): 25.6 mₑ at 3° from a, 99 along b and 120 at 3° from the normal to the ab plane, with a harmonic mean of 52. Their band comes within 0.02 eV of that edge at the zone-boundary point k = (0.5, 0.5, −0.5), where the gap counts as direct. Their density-of-states mass, with all bands and valleys, is 27.8 mₑ. At the edge's own wavevector, the next band of its spin lies 0.15 eV lower. Among the states within 0.1 eV of the edge, that vertical distance falls to about 0.07 eV.", "The gap of these bands, 1.96 eV, is well under HSE06's, 3.74, but HSE06 can overstate the gaps of such compounds, so either may be the nearer.", "The remaining notes are on the crystal's structure and ground state.", "Learned potentials relaxed some other structures of this formula and put them higher, and DFT didn't calculate them, so one may still be lower."], "on_the_method": {"known_error": "We have no test on magnets or on bands as narrow as its electrons' and holes', whose masses depend strongly on the functional and the U, and whose real carriers often hop as small polarons."}}, "run_times": {"this_property": ["r²SCAN+U single point with band energies, 4 runs (16 atoms, 240 k-points, spin-polarised): from 22 s (bands at 162 k-points) to 36 s (bands at 320 k-points) on 16 vCPUs, summing to 1.7 min.", "BoltzTraP2, band interpolation and Boltzmann transport (16 atoms, 6 bands, 162 irreducible k-points): 5 s on 4 vCPUs (AMD EPYC).", "Together these used 28 vCPU-minutes."]}}